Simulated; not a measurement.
{"formula": "KAu3S2", "space_group": "P-3m1", "property": "electric field gradients and quadrupole couplings", "method": {"name": "r²SCAN+rVV10", "program": "dft", "known_error": "These runs use's own PAW data, which differ from the ground state's."}, "notes": ["The gradients are for atoms at rest. Vzz is the tensor's principal value of largest size. A coupling is the size of eQVzz/h, for the isotope's tabulated quadrupole moment Q (Stone, IAEA, INDC(NDS)-0833, 2021).", "Spin–orbit coupling is left out, which can move the gradients at and beside Au. In our tests it moved some heavy elements' by next to nothing, and Bi's in Bi₂Se₃ by over half.", "The remaining notes are on the crystal's structure and ground state.", "The gap in r²SCAN+rVV10 is typically 20 to 30% too narrow, by our tests.", "With spin–orbit coupling a gap in r²SCAN+rVV10 is usually too narrow, so it needn't be nearer the real one than the gap without."], "caution": "The crystal's structure or ground state is in some doubt; see the notes after the results.", "structure": {"cell": {"a": 5.961, "c": 4.959}, "sites": [["K", "1a", 0, 0, 0], ["Au", "3f", 0.5, 0, 0.5], ["S", "2d", "1/3", "2/3", 0.1791]], "relaxed_in": "r²SCAN+rVV10", "starting_structure": "a calculated one, made by putting other elements into a structure from the Materials Project or the Crystallography Open Database and relaxing it with the learned potential PET-OMat"}, "values": {"sites": {"K": {"Vzz_1e21_V_per_m2": 0.71, "asymmetry": 0.0, "isotope": "39K", "quadrupole_coupling_size_MHz": 1.03, "highest_NQR_line_MHz": 0.516}, "Au": {"Vzz_1e21_V_per_m2": -41.6, "asymmetry": 0.14, "Vzz_axis": "towards a neighbouring S", "isotope": "197Au", "quadrupole_coupling_size_MHz": 550, "highest_NQR_line_MHz": 276}, "S": {"Vzz_1e21_V_per_m2": 2.08, "asymmetry": 0.0, "isotope": "33S", "quadrupole_coupling_size_MHz": 3.5, "highest_NQR_line_MHz": 1.75}}}, "ground_state": {"method": "r²SCAN+rVV10", "program": "dft", "energy_above_hull_meV_per_atom": 31, "magnetic_order": "none"}, "notes_on_the_results": {"notes": ["Among the atoms of Au, Vzz lies along 3 different directions.", "By Löwdin's projections in the DFT code, Au's d orbitals hold 9.70 electrons, and dxy + dx²−y² − (dxz + dyz)/2 − dz² is +0.22, with z along the axis of Vzz. These counts move charge from anions to cations, so they compare only between sites with like neighbours, and to about 0.03 electron. A positive imbalance makes Vzz more positive, but uneven p orbitals, which aren't counted, often outweigh it.", "The gradient at Au is less sure than the known error says. Those of linear gold(I) were 11 to 38% too small, and those of square-planar gold(III) up to 1.9 mm/s off, most of all where the measured one is near zero.", "The remaining notes are on the crystal's structure and ground state.", "The crystal lies 31 meV per atom above another structure of this formula, one from our own calculations in space group P2_1/m."]}, "run_times": {"this_property": ["r²SCAN+rVV10 single point with electric field gradients (6 atoms, 384 k-points): 9 s on 4 vCPUs (Intel Xeon).", "r²SCAN+rVV10 single point (6 atoms, 384 k-points): 21 s on 4 vCPUs (Intel Xeon).", "Together these used 2.0 vCPU-minutes."]}}